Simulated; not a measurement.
{"formula": "YAg3Sc2Se6", "space_group": "C2/m", "property": "electric field gradients and quadrupole couplings", "method": {"name": "r²SCAN", "program": "dft", "known_error": "In our tests on 74 crystals, 83 quadrupole couplings of various elements lay typically 10% from the measured ones, and within 25% four times in five, though small ones can be far off."}, "notes": ["The gradients are for atoms at rest. Vzz is the tensor's principal value of largest size. A coupling is the size of eQVzz/h, for the isotope's tabulated quadrupole moment Q (Stone, IAEA, INDC(NDS)-0833, 2021). A site's number counts its element's sites in the structure's order.", "The remaining notes are on the crystal's structure and ground state.", "r²SCAN puts Cu's and Ag's filled d levels too high, so such a compound's gap is typically 0.6 to 1.1 eV too narrow, and can close."], "caution": "Some of these results are doubtful; see the notes after them.", "values": {"sites": {"Ag1": {"Vzz_1e21_V_per_m2": -3.57, "asymmetry": 0.03}, "Ag2": {"Vzz_1e21_V_per_m2": 1.35, "asymmetry": 0.94}, "Y": {"Vzz_1e21_V_per_m2": 2.11, "asymmetry": 0.22}, "Sc": {"Vzz_1e21_V_per_m2": 0.24, "asymmetry": 0.59, "Vzz_axis": "at 51° to its shortest bond (to Se)", "isotope": "45Sc", "quadrupole_coupling_size_MHz": 1.28, "highest_NQR_line_MHz": 0.265}, "Se1": {"Vzz_1e21_V_per_m2": -1.64, "asymmetry": 0.93}, "Se2": {"Vzz_1e21_V_per_m2": -1.55, "asymmetry": 0.4}}}, "structure": {"cell": {"a": 6.938, "b": 12.028, "c": 6.929, "beta": 109.3}, "sites": [["Ag", "2a", 0, 0, 0], ["Ag", "4g", 0, 0.3396, 0], ["Y", "2d", 0, 0.5, 0.5], ["Sc", "4h", 0, 0.1681, 0.5], ["Se", "4i", 0.2307, 0, 0.7355], ["Se", "8j", 0.249, 0.1733, 0.2651]], "relaxed_in": "r²SCAN", "starting_structure": "a calculated one from the Alexandria database"}, "ground_state": {"method": "r²SCAN", "program": "dft", "energy_above_hull_meV_per_atom": 42, "magnetic_order": "none"}, "notes_on_the_results": {"notes": ["Where the asymmetry is near 1, Vzz's sign and axis say little."]}, "run_times": {"this_property": ["r²SCAN single point with electric field gradients (12 atoms, 135 k-points): 23 s on 4 vCPUs (AMD EPYC)."]}}